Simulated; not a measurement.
{"formula": "TiPTe", "space_group": "Immm", "property": "Bader charges", "method": {"name": "r²SCAN, with Bader's analysis of the density", "program": "our DFT code", "known_error": "In our tests on over 100 crystals, our DFT code's and VASP's mean charges of an element differed by 0.01 e in the median, and by about 0.3 e at most, in perchlorates, where our DFT code's match a calculation with all the electrons."}, "notes": ["A Bader charge is not an oxidation state: in a salt it's usually smaller, and in an alloy it also counts how the atoms share the space.", "Our own script averages the atoms' charges, and gives any maximum of the density on a bond between two like atoms of a non-metal or metalloid to those atoms.", "Electrons between the atoms, as in an electride, count as an atom's unless the density has a maximum there.", "The values leave out spin–orbit coupling."], "values": {"mean_charges_e": {"Ti": 1.49, "P": -0.84, "Te": -0.64}, "mean_basin_volumes_Å3": {"Ti": 10.2, "P": 21.5, "Te": 29.1}}, "structure": {"cell": {"a": 3.52, "b": 5.468, "c": 12.62}, "sites": [["Ti", "4i", 0, 0, 0.3805], ["P", "4g", 0, 0.3, 0], ["Te", "4j", 0.5, 0, 0.2038]], "relaxed_in": "r²SCAN", "starting_structure": "a calculated one from the Alexandria database"}, "ground_state": {"method": "r²SCAN", "program": "our DFT code", "energy_above_hull_meV_per_atom": 68, "magnetic_order": "none"}, "run_times": {"this_property": ["Our DFT code, r²SCAN single point with Bader charges (6 atoms, 768 k-points): 23 s on 4 vCPUs (AMD EPYC)."]}}